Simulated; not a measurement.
{"film": "hydrogenated amorphous silicon nitride (SiN:H) with 20% H", "guest": "Ga", "method": "Plane-wave PAW DFT in our DFT code, at Γ, in fixed periodic cells with one added atom of the guest. Many starts were proposed by a learned potential, and r²SCAN found every structure here, with a cutoff of 330 eV, coarse grids and a held total spin. Energies are single points at those structures, with a free spin and the program's search for lower electronic states, in r²SCAN, r²SCAN+rVV10 and PBEsol at 570 eV, and in HSE06 and DD-PBE0 at 510 eV. (The cutoffs are smooth, and the program's warnings quote their upper ends, 10% higher.) Another method may prefer another site, spin or path than r²SCAN's. DD-PBE0 is PBE0 with 1/ε∞ of exact exchange, here 0.28. A full shell with a wide gap was tested for a magnetic state only in r²SCAN. There is no spin–orbit coupling, and no thermal or zero-point term. A cell's highest filled and lowest empty Kohn–Sham levels are given where they lie at the guest, shifted for its images, which can put them outside the gap.", "cells": "The film is modelled by 5 periodic cells, with no surface, which were chosen from 12 for a low energy and a wide gap. Each was built from chosen groups, with no dangling bond, by Wooten, Winer and Weaire's bond switching on our own rough springs, at a chosen 2.5 g/cm³, so its chemistry is assumed, and a deposited film has more defects. The learned potential PET-MAD-S 1.6 then relaxed each, with or without a brief anneal, and kept whichever of 40 or more local disturbances lowered it, and r²SCAN+rVV10 relaxed it to zero stress. This record uses 4 of them. Once relaxed, the fourth has one twofold N.", "check_against_measurements": "We found no measured energy of solution or charge level to check these against. Ten ions' bonds in silica, two silicate glasses and As₂Se₃ were a mean of 3.7% from those in X-ray absorption, and mostly too long, which missed our mark of 3%. The measured ions have compensating charges nearby, which these lack, and six are in a glass of another composition.", "known_errors": "Cells scatter by a median 0.14 eV, and in 10 trials another seed's first search moved the stablest energy by a mean of 0.15 eV (each about 6% of a typical one), and at worst by 0.65 eV. In cells four times as large, 9 energies at charge +1 moved by a mean of 0.02 eV (about 1%), 16 at +2 by 0.10 eV (2%), and 10 at higher charges by 0.25 eV (5%), and at worst by 0.53 eV. About a tenth of charged sites have a potential that is centred away from the guest, and can be further off. VASP's r²SCAN, at the same structures, differed from 21 energies of solution by a mean of 0.04 eV (1.5%). A search twice as hard found a site over 0.1 eV lower for 16 of 81 charges, and ended that much higher for 3. Real films have rarer and deeper sites, and other defects, than a few small cells do, and their density may differ.", "film_alone": {"atoms_in_a_cell": {"Si": 44, "N": 62, "H": 26}, "density_g_per_cm3": 2.55, "r²SCAN_permittivity_at_Γ_as_a_median_of_three_cells": {"static": 6.71, "optical": 3.53}, "gap_at_Γ_eV": {"r²SCAN": 4.3, "r²SCAN+rVV10": 4.19, "PBEsol": 3.71, "HSE06": 5.17, "DD-PBE0": 6.19}, "flaws_summed_over_these_cells": {"N with 4 bonds": 1, "N with 2 bonds": 1}}, "definitions": "An energy of solution is that of moving one atom from its own crystal (orthorhombic (α) Ga, relaxed in each semilocal method on a dense mesh), or from the vacuum, to the lowest site found in a cell. Any electrons go to or from the middle of that method's gap. A real contact sets another Fermi level, and each eV higher adds the charge × 1 eV, so a negative energy needn't mean that the metal dissolves. A charge is the whole cell's, and needn't be the guest's oxidation state. Its images are corrected by Kumagai and Oba's scheme. Charges from 0 to +3 were tried. A learned potential relaxed over 100 starts in a cell, in its voids and its bonds, and at each charge r²SCAN relaxed the lowest few and some others. In cell 1 r²SCAN also started from low sites found there for Pd. The guest replaces no atom, so a slow reaction with the film could end lower. A charge has values only if r²SCAN leaves no loose electron, hole or spin in the film in at least half of the cells, though the film's own bonds may take up or give a pair of electrons. A level under 0 or over the gap lies in a band. Two of the film's atoms count as bonded up to 0.33 Å over their covalent radii's sum, unless both are Si, Ge, B or P and they share two or more N, O or C neighbours. A bond is listed as broken or made only if their distance also changes by over 0.5 Å, and a metal's contacts with metals, Si or Ge aren't listed.", "stablest_charge_at_mid-gap": {"r²SCAN": "+1", "r²SCAN+rVV10": "+1", "PBEsol": "+1", "HSE06": "+1", "DD-PBE0": "+1"}, "its_mean_energy_of_solution_eV": {"from_its_crystal": {"r²SCAN+rVV10": 1.06, "PBEsol": 1.11}, "from_the_free_atom": {"r²SCAN+rVV10": -1.98, "PBEsol": -1.95, "HSE06": -1.54, "DD-PBE0": -1.61}}, "references'_moments_μB": {"the_free_atom": 1.0}, "mean_charge_levels_over_the_valence_edge_eV": {"r²SCAN": {"+3/+1": 0.3, "+1/0": 2.43}, "r²SCAN+rVV10": {"+3/+1": 0.29, "+1/0": 2.42}, "PBEsol": {"+3/+1": 0.21, "+1/0": 2.38}, "HSE06": {"+3/+1": 0.96, "+1/0": 3.19}, "DD-PBE0": {"+3/+1": 1.49, "+1/0": 3.73}}, "methods_agree_on": {"the_stablest_charge": true, "the_sign_from_its_crystal": true, "the_sign_from_the_free_atom": true}, "by_charge": {"0": {"mean_from_its_crystal_eV": {"r²SCAN": 1.52, "r²SCAN+rVV10": 1.38, "PBEsol": 1.63}, "mean_from_the_free_atom_eV": {"r²SCAN": -1.31, "r²SCAN+rVV10": -1.65, "PBEsol": -1.43, "HSE06": -0.94}, "r²SCAN_lowest_sites": {"cell 1": {"from_its_crystal_eV": 1.8, "film's_bonds_changed": {"broken": {"N–H": 1}}, "neighbours_Å": "H 1.58, N 1.93, N 2.18", "guest's_Bader_charge_e": 0.95, "cell's_moment_μB": 1.0, "guest's_Hirshfeld_moment_μB": 0.54, "highest_filled_level": {"over_the_film's_valence_edge_eV": 1.47, "share_on_the_guest": 0.43}, "lowest_empty_level": {"over_the_film's_valence_edge_eV": 3.15, "share_on_the_guest": 0.41}, "atoms_within_3.6_Å_of_the_guest_xyz": "H 1.29 0.92 0.03; N -1.58 1.10 -0.19; N -0.13 -0.23 2.16; H 0.38 0.63 2.32; H -1.38 -2.37 0.40; H 2.33 -0.39 -1.68; H 1.39 -2.53 0.45; Si -1.26 2.42 -1.27; N 0.87 -2.64 1.32; Si -3.08 0.43 0.30; H 3.08 -0.59 0.49; Si 1.02 -1.53 2.58; H -2.39 -0.37 -2.17; H 0.10 1.45 -2.94; Si -1.67 0.16 2.92; N -0.81 1.90 -2.86; N 0.14 3.42 -0.97"}, "cell 2": {"from_its_crystal_eV": 1.87, "film's_bonds_changed": {"broken": {"N–H": 1}}, "neighbours_Å": "H 1.58, N 1.96, N 2.13", "guest's_Bader_charge_e": 1.0, "cell's_moment_μB": 1.0, "guest's_Hirshfeld_moment_μB": 0.48, "highest_filled_level": {"over_the_film's_valence_edge_eV": 1.44, "share_on_the_guest": 0.39}, "lowest_empty_level": {"over_the_film's_valence_edge_eV": 3.0, "share_on_the_guest": 0.36}}, "cell 3": {"from_its_crystal_eV": 1.28, "film's_bonds_changed": {"broken": {"Si–N": 2, "Si–H": 1, "N–H": 1}, "made": {"Si–N": 2, "Si–H": 1, "N–H": 1}}, "neighbours_Å": "N 1.93, N 2.26, Si 2.44", "guest's_Bader_charge_e": 0.74, "cell's_moment_μB": 1.0, "guest's_Hirshfeld_moment_μB": 0.45, "highest_filled_level": {"over_the_film's_valence_edge_eV": 2.2, "share_on_the_guest": 0.4}, "lowest_empty_level": {"over_the_film's_valence_edge_eV": 3.66, "share_on_the_guest": 0.38}, "atoms_within_3.6_Å_of_the_guest_xyz": "N -1.36 1.33 0.35; N -1.77 -0.70 -1.23; Si 1.31 -0.57 -1.98; H -2.07 0.26 -1.38; H 0.20 -2.83 0.24; H 2.53 0.62 1.26; H 1.36 -2.01 -1.76; N -2.48 -0.75 1.54; Si -2.74 -1.44 0.01; Si -2.59 0.90 1.46; N -0.22 -0.27 3.13; Si -1.23 -1.40 -2.69; Si -1.75 2.81 -0.29; N 0.13 -0.51 -3.31; Si -1.57 -1.27 2.87; Si 3.18 -0.71 1.36; N 3.21 -1.49 -0.21"}, "cell 4": {"from_its_crystal_eV": 1.15, "film's_bonds_changed": {"broken": {"N–H": 1}}, "neighbours_Å": "H 1.56, N 1.99, N 2.03", "guest's_Bader_charge_e": 0.94, "cell's_moment_μB": 1.0, "guest's_Hirshfeld_moment_μB": 0.52, "highest_filled_level": {"over_the_film's_valence_edge_eV": 1.54, "share_on_the_guest": 0.4}, "lowest_empty_level": {"over_the_film's_valence_edge_eV": 3.17, "share_on_the_guest": 0.37}, "atoms_within_3.6_Å_of_the_guest_xyz": "H 0.02 1.40 0.69; N 0.40 -1.41 1.34; N 1.72 -0.26 -1.05; H 0.48 2.34 -1.09; H -1.63 -2.01 -1.25; Si 1.37 -2.51 0.37; Si 0.38 -0.76 2.91; Si 3.10 -0.33 0.00; Si 1.64 -1.41 -2.30; H -3.13 0.81 -0.08; H -1.35 1.46 -2.61; N -2.82 1.72 -0.38; N 3.10 0.91 1.15; N 1.34 -2.88 -1.40; N -1.22 -0.04 3.26"}}}, "+1": {"mean_from_its_crystal_eV": {"r²SCAN+rVV10": 1.06, "PBEsol": 1.11}, "mean_from_the_free_atom_eV": {"r²SCAN+rVV10": -1.98, "PBEsol": -1.95, "HSE06": -1.54, "DD-PBE0": -1.61}, "r²SCAN_lowest_sites": {"cell 1": {"charge_correction_in_that_eV": 0.24, "film's_bonds_changed": {"broken": {"Si–H": 1}}, "neighbours_Å": "H 1.54, N 2.00, N 2.17, Si 2.39", "guest's_Bader_charge_e": 0.93, "cell's_moment_μB": 0, "atoms_within_3.6_Å_of_the_guest_xyz": "H 0.73 0.73 -1.15; N 1.40 -1.02 0.99; N 0.31 1.22 1.77; H -0.24 2.28 -0.39; Si -2.18 -0.99 0.12; H 2.21 -1.13 0.35; H 0.82 2.05 1.47; Si 1.59 0.09 2.36; Si 0.44 -2.44 1.44; H -0.50 -2.80 0.37; H 0.69 -1.40 -2.60; N -2.99 0.47 -0.42; H -1.11 -0.70 -2.77; N -1.07 2.85 -0.44; H -1.82 1.29 -2.45; Si -2.57 2.13 0.07; Si -1.12 1.81 2.66; N -2.76 -1.20 1.74; N -0.43 -1.96 2.88; N -2.49 -2.27 -1.17"}, "cell 2": {"charge_correction_in_that_eV": 0.25, "film's_bonds_changed": {"broken": {"N–H": 1}}, "neighbours_Å": "H 1.50, N 1.89, N 2.14, N 2.14", "guest's_Bader_charge_e": 1.48, "cell's_moment_μB": 0, "atoms_within_3.6_Å_of_the_guest_xyz": "H -1.09 -0.65 0.79; N 0.55 0.67 -1.68; N 1.38 -1.61 -0.29; N 0.06 2.10 0.43; H 2.16 -1.09 -0.69; Si 0.72 2.32 -1.35; N 1.65 0.48 2.24; Si 0.88 2.02 2.01; H 2.49 0.57 1.64; Si 0.54 -2.57 -1.57; Si 0.10 -0.06 -3.14; N -0.42 -1.68 -2.80; N -3.09 0.29 -1.47; Si 2.08 -2.49 1.14; N -3.32 -1.09 0.72"}, "cell 3": {"charge_correction_in_that_eV": 0.21, "film's_bonds_changed": {"broken": {"Si–N": 2, "Si–H": 1, "N–H": 1}, "made": {"Si–N": 2, "Si–H": 1, "N–H": 1}}, "neighbours_Å": "N 1.82, N 2.08, Si 2.41", "guest's_Bader_charge_e": 0.95, "cell's_moment_μB": 0, "lowest_empty_level": {"over_the_film's_valence_edge_eV": 2.8, "share_on_the_guest": 0.44}, "atoms_within_3.6_Å_of_the_guest_xyz": "N -1.18 1.14 0.79; N -1.67 -0.91 -0.84; Si 1.49 -0.96 -1.62; H -2.17 -0.05 -1.09; N 0.28 -0.77 -2.87; Si -1.12 -1.67 -2.30; H 0.35 -3.00 0.62; Si -1.60 2.63 0.15; H 1.52 -2.37 -1.34; N -2.25 -0.98 1.93; Si -2.60 -1.70 0.43; Si -2.42 0.66 1.89; H 2.64 0.34 1.68; N -0.69 3.15 -1.22; N -0.03 -0.51 3.52"}, "cell 4": {"charge_correction_in_that_eV": 0.25, "film's_bonds_changed": "none", "neighbours_Å": "N 2.07", "guest's_Bader_charge_e": 0.7, "cell's_moment_μB": 0, "highest_filled_level": {"over_the_film's_valence_edge_eV": -0.15, "share_on_the_guest": 0.42}, "atoms_within_3.6_Å_of_the_guest_xyz": "N 1.44 -1.02 -1.09; N 0.03 -2.20 1.35; H -0.95 -2.45 1.26; H -0.14 1.93 -2.19; N 2.76 0.20 1.09; Si 2.82 -1.06 -0.06; N 0.19 2.62 -1.53; H -1.73 0.54 -2.69; N -3.12 0.97 -0.46; Si 0.10 -1.49 2.96; Si 1.08 -3.24 0.27; H 1.84 2.66 1.18; Si 1.37 -2.14 -2.35; N 1.28 -0.23 3.25; H -3.52 0.10 -0.13; N -1.51 3.08 0.85; Si 2.95 1.86 0.65"}}}, "+2": {"mean_from_its_crystal_eV": {"r²SCAN": 3.31, "r²SCAN+rVV10": 3.07, "PBEsol": 3.03}, "mean_from_the_free_atom_eV": {"r²SCAN": 0.47, "r²SCAN+rVV10": 0.04, "PBEsol": -0.04, "HSE06": 0.36, "DD-PBE0": 0.28}, "r²SCAN_lowest_sites": {"cell 1": {"from_its_crystal_eV": 4.01, "charge_correction_in_that_eV": 0.96, "film's_bonds_changed": "none", "neighbours_Å": "N 2.06, N 2.10, N 2.16", "guest's_Bader_charge_e": 1.19, "cell's_moment_μB": 1.0, "guest's_Hirshfeld_moment_μB": 0.47, "highest_filled_level": {"over_the_film's_valence_edge_eV": -0.4, "share_on_the_guest": 0.37}, "lowest_empty_level": {"over_the_film's_valence_edge_eV": 0.98, "share_on_the_guest": 0.41}}, "cell 2": {"from_its_crystal_eV": 3.33, "charge_correction_in_that_eV": 0.9, "film's_bonds_changed": {"broken": {"N–H": 1}, "made": {"N–H": 1}}, "neighbours_Å": "N 1.92, N 2.12, N 2.14", "guest's_Bader_charge_e": 1.19, "cell's_moment_μB": 1.0, "guest's_Hirshfeld_moment_μB": 0.47, "highest_filled_level": {"over_the_film's_valence_edge_eV": -0.42, "share_on_the_guest": 0.33}, "lowest_empty_level": {"over_the_film's_valence_edge_eV": 1.09, "share_on_the_guest": 0.4}, "atoms_within_3.6_Å_of_the_guest_xyz": "N 0.64 0.65 -1.68; N 0.11 2.07 0.45; N 1.37 -1.62 -0.24; H -1.99 -0.83 0.73; H 2.13 -1.05 -0.62; Si 0.79 2.30 -1.36; N 1.71 0.46 2.29; Si 0.94 2.00 2.04; H 2.53 0.53 1.66; Si 0.58 -2.58 -1.57; Si 0.17 -0.08 -3.14; N -2.98 -1.13 0.79; N -0.37 -1.70 -2.79; N -3.03 0.24 -1.42; Si 2.12 -2.52 1.18; N -3.00 1.44 1.20; Si -1.13 3.37 0.47"}, "cell 3": {"from_its_crystal_eV": 2.92, "charge_correction_in_that_eV": 0.81, "film's_bonds_changed": {"broken": {"Si–N": 2, "Si–H": 1, "N–H": 1}, "made": {"Si–N": 2, "Si–H": 1, "N–H": 1}}, "neighbours_Å": "N 1.82, N 2.10, Si 2.41", "guest's_Bader_charge_e": 0.95, "cell's_moment_μB": 1.0, "atoms_within_3.6_Å_of_the_guest_xyz": "N -1.20 1.16 0.74; N -1.68 -0.91 -0.86; Si 1.49 -0.93 -1.65; H -2.18 -0.05 -1.09; H 0.39 -2.88 0.59; N 0.27 -0.73 -2.89; Si -1.12 -1.62 -2.34; N -2.22 -1.00 1.88; Si -1.62 2.66 0.14; H 1.53 -2.35 -1.39; Si -2.43 0.66 1.86; H 2.63 0.38 1.65; Si -2.62 -1.70 0.39; N -0.03 -0.48 3.50; N -0.73 3.31 -1.18"}, "cell 4": {"from_its_crystal_eV": 2.98, "charge_correction_in_that_eV": 0.89, "film's_bonds_changed": "none", "neighbours_Å": "H 1.95, N 2.17, N 2.18, N 2.24, N 2.30", "guest's_Bader_charge_e": 1.16, "cell's_moment_μB": 1.0, "guest's_Hirshfeld_moment_μB": 0.47, "highest_filled_level": {"over_the_film's_valence_edge_eV": -0.13, "share_on_the_guest": 0.38}, "lowest_empty_level": {"over_the_film's_valence_edge_eV": 1.11, "share_on_the_guest": 0.4}, "atoms_within_3.6_Å_of_the_guest_xyz": "H 0.94 -0.59 -1.60; N 0.66 0.50 2.01; N -1.52 -1.38 0.73; N 0.90 -1.89 0.80; N 1.50 1.74 -0.06; H -2.29 -1.33 0.05; Si 1.00 -1.15 2.38; Si -0.55 -2.80 0.48; H 1.84 -2.20 0.53; H -0.76 2.61 1.18; Si 2.14 1.43 1.53; Si 0.34 3.01 0.33; Si 2.32 -1.01 -2.18; Si -0.61 1.16 3.13; N -2.21 0.58 2.63; Si -2.42 -1.10 2.25; N -0.73 -3.19 -1.23"}}}, "+3": {"mean_from_its_crystal_eV": {"r²SCAN": 4.95, "r²SCAN+rVV10": 4.66, "PBEsol": 4.4}, "mean_from_the_free_atom_eV": {"r²SCAN": 2.11, "r²SCAN+rVV10": 1.63, "PBEsol": 1.34, "HSE06": 1.7}, "r²SCAN_lowest_sites": {"cell 1": {"from_its_crystal_eV": 4.84, "charge_correction_in_that_eV": 2.15, "film's_bonds_changed": {"made": {"Si–N": 1}}, "neighbours_Å": "N 1.96, N 1.97, N 1.97, N 1.98", "guest's_Bader_charge_e": 1.71, "cell's_moment_μB": 0, "atoms_within_3.6_Å_of_the_guest_xyz": "N -1.86 -0.32 -0.53; N 1.16 -1.15 1.10; N -0.25 1.71 0.95; N 0.98 1.19 -1.25; H 1.82 1.25 -0.63; H 0.55 -1.96 1.26; N 1.59 -1.47 -1.66; Si 0.11 2.71 -0.65; Si -1.77 1.18 1.92; Si 2.42 -1.69 -0.08; Si -2.52 1.37 -0.74; N -1.85 -0.65 2.24; Si 1.69 0.07 -2.50; Si 1.18 2.04 1.98; Si -2.00 -1.28 -2.07; Si -2.80 -1.31 0.84; H -1.07 -2.92 -0.78; N -1.49 2.62 -1.20; N -0.99 -2.58 -1.72; Si 1.43 -0.66 2.94; N 0.69 0.85 3.15; N 2.72 1.69 0.97"}, "cell 2": {"from_its_crystal_eV": 5.64, "charge_correction_in_that_eV": 2.16, "film's_bonds_changed": "none", "neighbours_Å": "H 1.60, N 1.95, N 2.00, N 2.02", "guest's_Bader_charge_e": 1.65, "cell's_moment_μB": 0, "atoms_within_3.6_Å_of_the_guest_xyz": "H 0.42 -0.17 1.53; N -1.86 0.45 -0.36; N 0.45 -1.56 -1.16; N 1.56 1.16 -0.55; H -2.14 1.17 0.30; N -0.36 2.14 1.33; N -1.50 -2.29 0.49; Si 1.90 -0.65 1.93; Si 1.12 2.62 0.60; Si -2.73 -1.07 0.23; Si 1.12 1.39 -2.35; H -1.05 2.65 0.77; Si 2.13 -1.97 -0.68; Si -1.93 1.01 -2.12; N 1.96 -2.11 1.03; Si 0.10 -1.13 -2.88; N -1.49 -0.50 -2.77; N -0.51 1.96 -2.50; Si -0.71 -3.02 -0.87; Si 3.41 0.62 -0.27; N 3.09 0.54 1.51; N 1.22 0.04 -3.38"}, "cell 3": {"from_its_crystal_eV": 4.6, "charge_correction_in_that_eV": 1.92, "film's_bonds_changed": {"broken": {"Si–N": 2}, "made": {"Si–N": 2}}, "neighbours_Å": "N 1.90, N 1.92, N 2.10, N 2.16", "guest's_Bader_charge_e": 1.7, "cell's_moment_μB": 0, "lowest_empty_level": {"over_the_film's_valence_edge_eV": 1.5, "share_on_the_guest": 0.35}, "atoms_within_3.6_Å_of_the_guest_xyz": "N -0.04 1.84 0.46; N 1.58 -0.82 0.73; N 0.61 -1.11 -1.67; N -0.96 -1.36 1.38; H -0.06 -1.89 -1.73; Si 0.79 -1.66 1.94; Si 2.08 -1.54 -0.70; Si 1.38 2.35 1.27; Si -0.72 2.89 -0.71; Si -2.03 -0.16 2.30; N -0.90 1.04 2.88; N -2.16 2.09 -1.05; N -3.03 0.36 0.97; H -0.46 0.50 -3.18; H 2.63 0.54 1.99; Si 0.69 -0.34 -3.29; N 2.05 1.28 2.36; Si -1.87 -2.76 0.71; H -2.38 -0.02 -2.56; Si 0.75 0.70 3.38; N 0.42 2.89 -1.99"}, "cell 4": {"from_its_crystal_eV": 4.71, "charge_correction_in_that_eV": 2.1, "film's_bonds_changed": "none", "neighbours_Å": "H 1.74, N 2.04, N 2.06, N 2.07, N 2.11", "guest's_Bader_charge_e": 1.62, "cell's_moment_μB": 0, "lowest_empty_level": {"over_the_film's_valence_edge_eV": 1.01, "share_on_the_guest": 0.31}, "atoms_within_3.6_Å_of_the_guest_xyz": "H 0.52 -0.46 -1.59; N -1.68 -1.04 0.53; N 1.07 1.76 -0.13; N 0.64 -1.81 0.79; N 0.39 0.59 1.99; H -2.46 -0.97 -0.12; Si 0.73 -1.06 2.38; H 1.57 -2.16 0.55; Si -0.87 -2.63 0.37; Si 1.82 1.55 1.49; Si -0.03 3.10 0.26; H -1.14 2.69 1.09; Si 2.01 -0.92 -2.26; Si -0.89 1.31 3.08; N -1.06 -3.06 -1.31; N 3.18 0.05 -1.52; Si -2.66 -0.89 2.15; Si 1.32 2.82 -1.78"}}}}, "doubts": ["Some of these results are doubtful; see the notes after them."], "notes_on_the_results": {"doubts": ["At charge 0 in cell 4, the guest binds to or undoes a flaw of the cell's own (N with 2 bonds), which may hold some of the charge, and may be rarer in a real film.", "At charge +1 in cell 4, the guest binds to or undoes a flaw of the cell's own (N with 2 bonds), which may hold some of the charge, and may be rarer in a real film.", "At charge +2 in cell 3, in r²SCAN, r²SCAN+rVV10, PBEsol and HSE06, a hole lies in the film, or in a new bond between its anions.", "At charge +2 in cell 3, in DD-PBE0, much of the spin lies in the film, away from the guest.", "At charge +2 in cell 4, the guest binds to or undoes a flaw of the cell's own (N with 2 bonds), which may hold some of the charge, and may be rarer in a real film.", "At charge +3 in cell 2, the film ends 0.31 eV lower in r²SCAN once the guest is taken out again, and that gain isn't counted.", "At charge +3 in cell 4, the guest binds to or undoes a flaw of the cell's own (N with 2 bonds), which may hold some of the charge, and may be rarer in a real film."]}, "run_times": ["the guest's starting places, by geometry alone, 4 runs: 12 s each on 4 vCPUs (AMD EPYC).", "relaxations with a learned potential, and not DFT, 32 runs (133 atoms): 6 to 41 s each on one shared H100.", "relaxations at each charge, in r²SCAN at the searches' cutoff, in our DFT code, 4 runs (133 atoms): 1,145 to 1,692 s each on 8 vCPUs (AMD EPYC).", "relaxations at each charge, in r²SCAN at the searches' cutoff, in our DFT code, 6 runs (133 atoms): 33 to 793 s each on 4 vCPUs (AMD EPYC, AMD EPYC 9755, Intel Xeon).", "single points in r²SCAN, then r²SCAN+rVV10, then PBEsol, with the search for lower states, in our DFT code, 20 runs (132 to 133 atoms): 40 to 416 s each on 8 vCPUs (AMD EPYC, AMD EPYC 9755, Intel Xeon).", "single points in HSE06, then DD-PBE0, with the search for lower states, in our DFT code, 16 runs (132 to 133 atoms): 12 to 33 s each on one H200.", "relaxations of the film with the guest taken out, in r²SCAN at the searches' cutoff, in our DFT code, 4 runs (132 atoms): 258 to 1,325 s each on 4 vCPUs (AMD EPYC, Intel Xeon).", "single points in r²SCAN, with the search for lower states, in our DFT code, 4 runs (132 atoms): 39 to 400 s each on 8 vCPUs (AMD EPYC, Intel Xeon).", "single points in HSE06, then DD-PBE0, with the search for lower states, in our DFT code, 4 runs (133 atoms): 13 to 25 s each on one H100.", "the free atom in r²SCAN, in our DFT code (1 atoms): 166 s on 8 vCPUs (AMD EPYC).", "the free atom in r²SCAN+rVV10, in our DFT code (1 atoms): 173 s on 8 vCPUs (AMD EPYC).", "the free atom in PBEsol, in our DFT code (1 atoms): 154 s on 8 vCPUs (AMD EPYC).", "the free atom in HSE06, in our DFT code (1 atoms): 164 s on 8 vCPUs (AMD EPYC).", "the free atom in DD-PBE0, in our DFT code (1 atoms): 153 s on 8 vCPUs (AMD EPYC).", "the guest's own crystal, relaxed in r²SCAN, in our DFT code (4 atoms): 36 s on 8 vCPUs (AMD EPYC).", "the guest's own crystal, relaxed in r²SCAN+rVV10, in our DFT code (4 atoms): 31 s on 8 vCPUs (AMD EPYC).", "the guest's own crystal, relaxed in PBEsol, in our DFT code (4 atoms): 22 s on 8 vCPUs (AMD EPYC)."]}